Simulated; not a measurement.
{"formula": "C7H7N2O8Pr", "space_group": "P-1", "property": "Bader charges", "method": {"name": "r²SCAN+rVV10, with Bader's analysis of the density", "program": "our DFT code", "known_error": "In our tests on ten compounds of lanthanides with 4f in the core, our DFT code's charge on the lanthanide was 0.03 to 0.08 e higher than VASP's, and no other element's differed by more."}, "notes": ["Sites are numbered by element in the order of the structure's list, and are given only where an element's atoms differ by 0.05 e or more.", "A Bader charge is not an oxidation state: in a salt it's usually smaller, and in an alloy it also counts how the atoms share the space.", "Our own script averages the atoms' charges, and gives any maximum of the density on a bond between two like atoms of a non-metal or metalloid to those atoms.", "The remaining notes are on the crystal's structure and ground state.", "Pr is calculated as trivalent, with its 4f electrons held in the core, so their moment and levels are left out. Its PAW file is pslibrary's, regenerated with an added f projector that was set by agreement with VASP.", "Pr's filled 4f level can really lie above the anions' bands, and narrow the gap greatly.", "The gap in r²SCAN+rVV10 is usually too narrow, unless a real 4f level lies inside it."], "values": {"mean_charges_e": {"Pr": 2.35, "C": 1.08, "O": -1.27, "N": -1.29, "H": 0.41}, "charges_of_unlike_sites_e": {"C1": 1.75, "C2": 1.75, "C3": 0.56, "C4": 0.58, "C5": 0.6, "C6": 0.58, "C7": 1.74, "H1": 0.63, "H2": 0.63, "H3": 0.11, "H4": 0.63, "H5": 0.63, "H6": 0.11, "H7": 0.12}, "mean_basin_volumes_Å3": {"Pr": 16.3, "C": 7.5, "O": 15.9, "N": 14.0, "H": 3.6}}, "structure": {"cell": {"a": 7.819, "b": 8.597, "c": 8.669, "alpha": 115.4, "beta": 100.06, "gamma": 97.36}, "sites": [["Pr", "2i", 0.1612, 0.4187, 0.1772], ["C", "2i", 0.0723, 0.9945, 0.0711], ["C", "2i", 0.1093, 0.3452, 0.7518], ["C", "2i", 0.2275, 0.2208, 0.7466], ["C", "2i", 0.243, 0.0894, 0.5891], ["C", "2i", 0.4189, 0.1297, 0.9016], ["C", "2i", 0.4337, -0.0032, 0.7436], ["C", "2i", 0.4407, 0.5246, 0.5658], ["O", "2i", 0.0074, 0.3245, 0.6136], ["O", "2i", 0.0563, 0.849, 0.0755], ["O", "2i", 0.0783, 0.7033, 0.713], ["O", "2i", 0.1142, 0.467, 0.9035], ["O", "2i", 0.1927, 0.1301, 0.171], ["O", "2i", 0.2827, 0.5251, 0.5035], ["O", "2i", 0.3004, 0.7264, 0.2503], ["O", "2i", 0.4907, 0.4394, 0.2783], ["N", "2i", 0.3128, 0.2386, 0.903], ["N", "2i", 0.344, 0.9756, 0.5883], ["H", "2i", 0.0231, 0.7168, 0.6106], ["H", "2i", 0.1606, 0.6299, 0.6638], ["H", "2i", 0.1723, 0.075, 0.4624], ["H", "2i", 0.2278, 0.7744, 0.1853], ["H", "2i", 0.3243, 0.8138, 0.3773], ["H", "2i", 0.4935, 0.1501, 0.0289], ["H", "2i", 0.4787, 0.0915, 0.2567]], "relaxed_in": "r²SCAN+rVV10", "starting_structure": "a measured one from the Crystallography Open Database"}, "ground_state": {"method": "r²SCAN+rVV10", "program": "our DFT code", "energy_above_hull_meV_per_atom": 147, "magnetic_order_without_4f_moments": "none"}, "run_times": {"this_property": ["Our DFT code, r²SCAN+rVV10 single point with Bader charges (50 atoms, 96 k-points): 42 s on 16 vCPUs (AMD EPYC)."]}}